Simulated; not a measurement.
{"formula": "ZnMn3Cr8S16", "space_group": "R3m", "property": "band gap", "method": {"name": "HSE06, without phonons or spin–orbit coupling", "program": "dft", "known_error": "In our tests on 44 magnetic insulators of 3d metals, HSE06 missed the measured gap, mostly an edge of absorption, by 0.7 eV on average, and was usually too wide."}, "notes": ["Whether the gap is direct is left open, since the calculated cell is nearly 2 copies of a smaller one, whose bands it folds together.", "HSE06 can open a false gap in a magnetic chalcogenide, pnictide or intermetallic compound of V, Cr, Fe, Co or Ni that is really a metal, or make a real gap far too wide: in one of our tests three times the measured one.", "The remaining notes are on the crystal's structure and ground state.", "r²SCAN can choose the wrong magnetic order, or give one to a crystal that really has none."], "caution": "The crystal's structure or ground state is in some doubt; see the notes after the results.", "structure": {"cell": {"a": 7.123, "c": 34.903}, "sites": [["Zn", "3a", 0, 0, 0], ["Mn", "3a", 0, 0, 0.125], ["Mn", "3a", 0, 0, 0.4997], ["Mn", "3a", 0, 0, 0.6249], ["Cr", "3a", 0, 0, 0.3123], ["Cr", "3a", 0, 0, 0.8121], ["Cr", "9b", 0.167, 0.833, 0.8963], ["Cr", "9b", 0.1675, 0.8325, 0.3953], ["S", "3a", 0, 0, 0.1932], ["S", "3a", 0, 0, 0.4315], ["S", "3a", 0, 0, 0.6927], ["S", "3a", 0, 0, 0.9328], ["S", "9b", 0.1518, 0.8482, 0.2692], ["S", "9b", 0.1519, 0.8481, 0.7687], ["S", "9b", 0.1798, 0.8202, 0.0222], ["S", "9b", 0.1816, 0.8184, 0.5228]], "relaxed_in": "r²SCAN", "starting_structure": "a guess, made by putting other elements into another crystal's structure, and relaxing or resizing it with learned potentials"}, "values": {"band_gap_eV": 2.13, "gap_type": null, "least_direct_gap_eV": null}, "ground_state": {"method": "r²SCAN", "program": "dft", "energy_above_hull_meV_per_atom": 1, "band_gap_eV": 1.33, "magnetic_order": "ferrimagnetic", "kind_of_order_is_decided_in_this_method": false}, "notes_on_the_results": {"notes": ["The remaining notes are on the crystal's structure and ground state.", "The magnetic order is undecided, since the lowest states are too close to rank with confidence.", "The gap depends on the order: in r²SCAN and on the same k-points, another state, with opposed spins and no net moment, has a gap that is 0.24 eV wider."]}, "run_times": {"this_property": ["HSE06 single point with band energies (28 atoms, 16 k-points, bands at 2 k-points, spin-polarised): 2.2 min on 16 vCPUs (AMD EPYC)."]}}